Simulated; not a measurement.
{"formula": "Sr2AgSn8", "space_group": "P4/mmm", "property": "optical response and colour of a metal", "method": {"name": "r²SCAN", "program": "dft", "known_error": "In our tests on 21 metals, its reflectance near 633 nm missed the measured one by 4 percentage points in the median, but by 19 to 28 in copper, TiN and AuAl₂, and in an earlier test by 38 in VN."}, "notes": ["The spectrum is that of independent particles, without local fields or spin–orbit coupling. The free electrons' damping isn't calculated, but taken as 0.1 eV. The transitions between bands are smeared by 0.1 eV, and their lifetimes, which would smooth peaks and dips, are left out.", "A reflectance is a flat surface's at normal incidence, and the colour is that of its mirror reflection in daylight. They and ε are means over polarisations. The film is free-standing and has that mean ε, and the sunlight is AM1.5G. The sphere is far smaller than the wavelength, and a value for a range is a mean over photon energy.", "The lowest plasmon is taken as the first energy at which ε₁ rises through zero with an ε₂ under 2, or under 5 if that zero is sharp. The strongest peak of energy loss can lie far higher. Over 8 eV ε₁ often grazes zero, so the plasmon can be many eV wide, and another zero could have counted. Its energy hasn't been tested against measurement.", "The remaining notes are on the crystal's structure and ground state.", "r²SCAN puts grey tin, the reference for Sn, about 0.1 eV per atom too far below white tin, the metal (against the real difference in Mehl et al., arXiv:2010.07168). So a metal's formation energy can be about 0.1 eV too high for each Sn atom, as our fit to measured intermetallics also finds, with a wide scatter. That changes its energy above the hull only where elemental Sn is a competing phase."], "structure": {"cell": {"a": 4.956, "c": 12.526}, "sites": [["Sr", "2g", 0, 0, 0.3107], ["Ag", "1a", 0, 0, 0], ["Sn", "2e", 0, 0.5, 0.5], ["Sn", "2h", 0.5, 0.5, 0.3133], ["Sn", "4i", 0, 0.5, 0.1242]], "relaxed_in": "r²SCAN", "starting_structure": "a calculated one from the Alexandria database"}, "values": {"unscreened_plasma_energy_of_free_electrons_eV": 5.32, "least_unscreened_plasma_energy_over_polarisations_eV": 4.87, "polarisation_of_plasmon_and_onset": "across c", "lowest_plasmon_eV": 12.61, "interband_onset_eV": null, "reflectance_percent": {"450 nm": 74, "550 nm": 79, "633 nm": 81, "650 nm": 81}, "permittivity_at_633_nm": {"ε1": -24, "ε2": 17}, "interband_ε2": {"0.5 eV": 127, "0.75 eV": 89, "1 eV": 82, "1.25 eV": 47, "1.5 eV": 28, "2 eV": 16, "3 eV": 7.4, "5 eV": 5.0}, "plasmonic_quality_−ε1/ε2_at_633_nm": 1.4, "colour_CIELAB": {"L*": 91, "a*": 0, "b*": 4, "C*": 4}, "sunlight_absorbed_by_an_opaque_piece_percent": 20, "daylight_through_a_10_nm_film_percent": 22, "width_of_hyperbolic_range_eV": 0.0, "absorption_of_a_small_sphere_in_water_um2_per_um3": {"400 to 700 nm": 13, "700 to 1350 nm": 1.9}, "mean_interband_ε2_from_800_to_2500_nm": 71}, "ground_state": {"method": "r²SCAN", "program": "dft", "energy_above_hull_meV_per_atom": 135, "magnetic_order": "none"}, "notes_on_the_results": {"notes": ["The free electrons' plasma energy is 5.32 eV (5.5 across c and 4.9 along c). The plasmon is given for light polarised across c, where the crystal conducts best. With the transitions between bands, the lowest plasmon lies at 12.61 eV, where that polarisation's ε₁ rises through zero and ε₂, with the free electrons' part, is 0.33.", "For light polarised across c, the ε₂ of the transitions between bands is already over 1 at 0.3 eV, the lowest energy that is looked at, so no onset is given. A clear window, in which it stays under 1 just above the plasmon, is looked for only where the plasmon lies under 5 eV.", "The absorption of a small sphere of it in water has no strong, clear peak between 0.5 and 5 eV, but rises to 103 μm² per μm³ by 5 eV. The sphere's plasmon needs ε₁ near −3.5 and a small ε₂."]}, "run_times": {"this_property": ["r²SCAN single point with independent-particle optics (11 atoms, 196 k-points, 98-point k-mesh for the optics, 171 bands, k·p interpolation between the k-points): 1.9 min on 4 vCPUs (AMD EPYC)."]}}